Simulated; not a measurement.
{"formula": "Sr2Pb3", "space_group": "P4/mbm", "property": "Bader charges", "method": {"name": "r²SCAN, with Bader's analysis of the density", "program": "our DFT code", "known_error": "In our tests on over 100 crystals, our DFT code's and VASP's mean charges of an element differed by 0.01 e in the median, and by about 0.3 e at most, in perchlorates, where our DFT code's match a calculation with all the electrons."}, "notes": ["Sites are numbered by element in the order of the structure's list, and are given only where an element's atoms differ by 0.05 e or more.", "A Bader charge is not an oxidation state: in a salt it's usually smaller, and in an alloy it also counts how the atoms share the space.", "Our own script averages the atoms' charges, and gives any maximum of the density on a bond between two like atoms of a non-metal or metalloid to those atoms.", "Electrons between the atoms, as in an electride, count as an atom's unless the density has a maximum there.", "The values leave out spin–orbit coupling."], "structure": {"cell": {"a": 8.368, "c": 4.987}, "sites": [["Sr", "4g", 0.1731, 0.6731, 0], ["Pb", "2b", 0, 0, 0.5], ["Pb", "4h", 0.3715, 0.8715, 0.5]], "relaxed_in": "r²SCAN", "starting_structure": "a measured one from the Crystallography Open Database"}, "values": {"mean_charges_e": {"Sr": 1.35, "Pb": -0.9}, "charges_of_unlike_sites_e": {"Pb1": -0.57, "Pb2": -1.07}, "mean_basin_volumes_Å3": {"Sr": 22.5, "Pb": 43.2}}, "ground_state": {"method": "r²SCAN", "program": "our DFT code", "energy_above_hull_meV_per_atom": 11, "magnetic_order": "none"}, "run_times": {"this_property": ["Our DFT code, r²SCAN single point with Bader charges (10 atoms, 250 k-points): 29 s on 4 vCPUs (AMD EPYC)."]}}